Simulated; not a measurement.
{"formula": "Ca2Pt2Ge3", "space_group": "Cmcm", "property": "orbital make-up of the electronic states", "method": {"name": "r²SCAN, with Löwdin's projections of the states", "program": "our DFT code", "known_error": "In our tests on 61 crystals, our DFT code and VASP agreed within 0.05 eV on a centre and 1 point on a share nine times in ten, but another choice of orbitals often changes a share by 10 to 60% of itself, and typically moves a centre by 0.1 eV, or by 0.3 for an early metal's d and 0.7 for a metal's p."}, "notes": ["Our DFT code projects the states on free atoms' orbitals, made orthogonal by Löwdin's method, and our own script averages over energy, so counts and shares are approximate.", "A shell's centre is the mean energy of the middle 80% of its filled states, over all its element's atoms, and its marks are the means around their 10% and 90% points. Its count includes its share of the bonds, so a formally empty shell has one too.", "Energies are from the Fermi level, and states are counted down to −12 eV, or −17 for Ge 4s and Ge 4p. A shell may have gaps between its marks, so its centre is a mean and needn't be a level. Weight in a distant band can pull a mark far out, and the centre too.", "Densities of states are of both spins, and are converged to about 5%, except beside narrow peaks and in dips. Those at the Fermi level are averaged over about 0.1 eV, so beside a steep edge they take in its tail.", "The rest of the states lies in shells that aren't named, such as most elements' outer s, or in no orbital, as between the atoms. Most metals' empty p shells aren't projected on, so their neighbours' counts and shares take in part of that weight.", "The empty d shell of Ca is projected on for the shares, and not for the counts.", "The d shell of Ca is wide enough to take in part of the neighbours' states, so its weight at the Fermi level can be too high.", "These states are calculated without spin–orbit coupling, which would split Pt 5d."], "values": {"filled_shells": {"Pt 5d": {"electrons_per_atom": 9.1, "centre_eV": -3.46, "lower_mark_eV": -5.3, "upper_mark_eV": -1.6}, "Ge 4s": {"electrons_per_atom": 1.5, "centre_eV": -9.05, "lower_mark_eV": -11.2, "upper_mark_eV": -3.1}, "Ge 4p": {"electrons_per_atom": 3.2, "centre_eV": -3.33, "lower_mark_eV": -6.9, "upper_mark_eV": -0.7}}, "states_at_the_fermi_level_per_eV_per_atom": 0.27, "mean_states_per_eV_per_atom_in_ranges_from_the_fermi_level": {"−1.5 to 0 eV": 0.45, "−0.3 to 0 eV": 0.31, "0 to 0.3 eV": 0.24, "0 to 1.5 eV": 0.33}, "shares_at_the_fermi_level_percent": {"Ge 4p": 43, "Pt 5d": 24, "Ca 3d": 23, "Ge 4s": 3, "the rest": 7}, "states_at_the_fermi_level_per_eV_per_atom_of_its_element": {"Ca 3d": 0.22, "Pt 5d": 0.22, "Ge 4s": 0.018, "Ge 4p": 0.27}}, "structure": {"cell": {"a": 4.267, "b": 17.901, "c": 7.143}, "sites": [["Ca", "4c", 0, 0.0625, 0.25], ["Ca", "4c", 0, 0.8445, 0.25], ["Pt", "8f", 0, 0.3093, 0.5502], ["Ge", "4c", 0, 0.2305, 0.25], ["Ge", "8f", 0, 0.4392, 0.0748]], "relaxed_in": "r²SCAN", "starting_structure": "a calculated one from the Alexandria database"}, "ground_state": {"method": "r²SCAN", "program": "our DFT code", "energy_above_hull_meV_per_atom": 72, "magnetic_order": "none"}, "notes_on_the_results": {"notes": ["Within 1.5 eV of the Fermi level the density of states, per eV and atom and averaged over about 0.1 eV, is highest (0.59) at −1.20 eV. Within 1.5 eV of the Fermi level it is lowest (0.23) at +0.30 eV."]}, "run_times": {"this_property": ["Our DFT code, r²SCAN single point with density of states, 2 runs (14 atoms, 405 k-points, 2,304-point k-mesh for the density of states): 39 to 82 s each on 16 vCPUs.", "Of these, the runs added for the analysis of the shells (methods run: r²SCAN) used 22 vCPU-minutes.", "Of these, the runs added for the analysis of the Fermi level (methods run: r²SCAN) used 10 vCPU-minutes.", "A calculation may also rest on runs that weren't added for it."]}}